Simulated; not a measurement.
{"material": "Sn(100) on HfO₂(001) (baddeleyite structure)", "family": "metal films on oxides and halides", "design": {"metal": "Sn(100)", "substrate": "HfO2(001)"}, "interface": "Sn(100) on HfO₂(001) (baddeleyite structure)", "metal_structure": "β-tin", "model": "A clean film on a clean face, at 0 K. It is strained to a common cell with at least six of its atoms to a layer, and never to a smaller one or a multiple of that, even where the two lattices match, so it usually meets the face at many different sites. The work of adhesion is the work to part them, or twice the metal's surface energy if that is less. The contact angle follows from it by the Young–Dupré equation.", "method": "r²SCAN+rVV10 with PAW at 450 eV, in the DFT code. The learned potential PET-MAD searched for the face's reconstruction and the film's placing, and DFT relaxed the lowest that it found, with the ceramic's lower half held and the film's outer layers rigid. There is no dipole correction. Each material's crystal and surface energy, and an insulator's band edges, were calculated once beforehand, and aren't among this design's timed runs.", "check_against_measurements": {"summary": "The work of adhesion was compared with published wetting, mostly read at second hand (Harding 1970, Ogino 1973, Li 1992, Gladkikh 2015, and others). Nearly all is of liquid drops, whose works were divided by 0.78, the median ratio of the liquids' measured tensions to the calculated surface energies. On 46 pairs, changes were 0.73 J/m² off, against 0.84 for predicting none, but changes of substrate alone were no better than predicting none, and Fe, Co and Ni on silica came out about 1 J/m² too low. So the least change is supported only for a change of metal. A single contact angle, fitted to all pairs, does better, at 0.60. Pairs that reacted in the laboratory were left out, though some are allowed here, such as Ti on MgO. The angle was not scored, and the height and the barrier are unchecked. Three pairs that were found later, on Y₂O₃ and BaTiO₃, were missed by 0.4 to 0.6 J/m², and leave those figures nearly as they are. Only 16 of the listed crystals were compared, so the rest are unchecked, as are films of Sb, Bi and compounds.", "properties": {"work of adhesion": {"bar": "missed, with an error in a change of 0.73 J/m² where at most 0.45 was allowed, and 73% of signs right where 80% were needed", "least_change_taken_as_resolved": "0.8 J/m²"}}, "failed": {"a work of adhesion's change between two substrates": "an error in a change of 0.68 J/m², against a bar of 0.45 and 0.60 for predicting no change"}}, "warnings": ["To fit the cell, the film is strained by over 7% in one direction, far more than a thick film would hold. The work to part is that strained film's, while the metal's surface energy, which sets the contact angle and caps the work of adhesion, is the unstrained one."], "work_of_adhesion_J_per_m2": 0.68, "work_to_part_J_per_m2": 0.68, "work_to_part_before_sides_relax_J_per_m2": 0.89, "work_to_part_by_PET_MAD_J_per_m2": 0.34, "given_back_as_sides_relax_J_per_m2": {"film": 0.05, "ceramic": 0.16}, "contact_angle_degrees": 81, "metal_surface_energy_J_per_m2": 0.59, "ceramic_surface_energy_mean_of_both_faces_J_per_m2": 2.01, "first_layer_above_highest_ceramic_atom_angstrom": 2.15, "first_layer_to_nearest_ceramic_atom": {"Sn–O": {"least_angstrom": 2.26, "mean_angstrom": 2.84, "film_atoms": 12, "film_atoms_near_the_least": 6, "near_means_within_angstrom": 0.35}, "Sn–Hf": {"least_angstrom": 3.12, "mean_angstrom": 3.55, "film_atoms": 12, "film_atoms_near_the_least": 4, "near_means_within_angstrom": 0.35}}, "in_the_top_angstrom_of_a_cell_of_the_bare_face": "2 O and 1 Hf", "area_angstrom2": 105.6, "film_principal_strains": [0.0299, -0.0769], "angle_as_laid_between_film_shortest_in_plane_bond_and_face_shortest_repeat_degrees": 12.3, "k_mesh": [3, 3, 1], "electron_barrier_with_HSE06_edges_eV": 1.59, "ceramic_HSE06_gap_on_its_mesh_eV": 5.71, "barrier_range_over_the_middle_atoms_eV": 0.56, "barrier_definition": "The bulk's HSE06 conduction edge, lined up on the electrostatic potential at the slab's middle atoms, less the slab's r²SCAN+rVV10 Fermi level. The range is the span of those atoms' line-ups. That span is between single sites of a thin, relaxed slab, and isn't the mean's error. In 173 test designs the innermost atoms alone moved the mean by at most about 0.25 eV.", "bulk_HSE06_and_r2SCAN_edges_seconds_on_16_CPUs": 60, "crystals": ["HfO₂ is indexed in P21/c, with a = 5.092 Å, b = 5.184 Å, c = 5.259 Å, β = 99.3°, as DFT relaxed it."], "structure_relaxed_by_PET_MAD": {"cell_angstrom": [[0.0, 10.368, 0.0], [-10.185, -5.184, 0.0], [0.0, 0.0, 32.206]], "elements": ["O", "O", "O", "O", "O", "O", "O", "O", "Hf", "Hf", "Hf", "Hf", "Hf", "Hf", "Hf", "Hf", "O", "O", "O", "O", "O", "O", "O", "O", "O", "O", "O", "O", "O", "O", "O", "O", "Hf", "Hf", "Hf", "Hf", "Hf", "Hf", "Hf", "Hf", "O", "O", "O", "O", "O", "O", "O", "O", "O", "O", "O", "O", "O", "O", "O", "O", "Hf", "Hf", "Hf", "Hf", "Hf", "Hf", "Hf", "Hf", "O", "O", "O", "O", "O", "O", "O", "O", "O", "O", "O", "O", "O", "O", "O", "O", "Hf", "Hf", "Hf", "Hf", "Hf", "Hf", "Hf", "Hf", "O", "O", "O", "O", "O", "O", "O", "O", "Sn", "Sn", "Sn", "Sn", "Sn", "Sn", "Sn", "Sn", "Sn", "Sn", "Sn", "Sn", "Sn", "Sn", "Sn", "Sn", "Sn", "Sn", "Sn", "Sn", "Sn", "Sn", "Sn", "Sn", "Sn", "Sn", "Sn", "Sn", "Sn", "Sn", "Sn", "Sn", "Sn", "Sn", "Sn", "Sn", "Sn", "Sn", "Sn", "Sn", "Sn", "Sn", "Sn", "Sn", "Sn", "Sn", "Sn", "Sn"], "positions_angstrom": [[-3.605, 1.514, 5.5], [-3.605, 6.698, 5.5], [-8.697, -3.67, 5.5], [-8.697, 1.514, 5.5], [-1.298, 4.166, 5.854], [-1.298, 9.35, 5.854], [-6.39, -1.018, 5.854], [-6.39, 4.166, 5.854], [-4.824, 0.239, 6.414], [-4.824, 5.422, 6.414], [-9.917, -4.945, 6.414], [-9.917, 0.239, 6.414], [-2.47, 2.762, 6.657], [-2.47, 7.946, 6.657], [-7.562, -2.421, 6.657], [-7.562, 2.762, 6.657], [-0.964, 1.546, 7.155], [-0.964, 6.73, 7.155], [-6.056, 6.73, 7.155], [-6.056, 1.546, 7.155], [-4.054, 3.871, 7.583], [-4.054, -1.313, 7.583], [-9.146, -1.313, 7.583], [-9.146, 3.871, 7.583], [-3.684, 1.202, 8.057], [-3.684, 6.386, 8.057], [-8.776, -3.982, 8.057], [-8.776, 1.202, 8.057], [-1.736, 3.508, 8.587], [-1.736, 8.692, 8.587], [-6.828, -1.676, 8.587], [-6.828, 3.508, 8.587], [-0.063, 2.372, 8.974], [-0.063, 7.555, 8.974], [-5.155, 7.555, 8.974], [-5.155, 2.372, 8.974], [-2.92, 4.947, 9.362], [-2.92, -0.236, 9.362], [-8.012, -0.236, 9.362], [-8.012, 4.947, 9.362], [-1.264, 0.927, 9.732], [-1.264, 6.111, 9.732], [-6.357, 6.111, 9.732], [-6.357, 0.927, 9.732], [-4.505, 3.844, 10.377], [-4.505, -1.34, 10.377], [-9.597, -1.34, 10.377], [-9.597, 3.844, 10.377], [-4.029, 1.319, 10.696], [-4.028, 6.504, 10.696], [-9.125, -3.862, 10.723], [-9.125, 1.322, 10.723], [-2.147, 4.23, 11.227], [-2.147, -0.954, 11.227], [-7.259, -0.919, 11.264], [-7.258, 4.264, 11.261], [-0.5, 0.196, 11.607], [-0.501, 5.385, 11.61], [-5.602, 5.414, 11.604], [-5.602, 0.232, 11.607], [-3.373, 2.819, 11.986], [-3.374, 8.005, 11.991], [-8.458, -2.357, 12.015], [-8.456, 2.826, 12.015], [-1.69, 1.649, 12.396], [-1.694, 6.835, 12.403], [-6.754, 6.89, 12.388], [-6.745, 1.718, 12.385], [-4.858, 3.968, 12.956], [-4.865, -1.214, 12.962], [-9.96, -1.251, 12.966], [-9.961, 3.927, 12.962], [-4.428, 1.312, 13.416], [-4.428, 6.499, 13.409], [-9.526, -3.915, 13.486], [-9.53, 1.273, 13.481], [-2.464, 3.652, 13.809], [-2.47, 8.842, 13.816], [-7.618, -1.601, 13.909], [-7.612, 3.59, 13.908], [-0.946, 2.399, 14.238], [-0.938, 7.6, 14.241], [-6.032, -2.767, 14.268], [-6.03, 2.417, 14.274], [-3.655, 4.986, 14.565], [-3.672, -0.202, 14.586], [-8.76, -0.202, 14.698], [-8.743, 4.989, 14.703], [-2.11, 1.026, 15.142], [-2.102, 6.219, 15.144], [-7.054, 6.107, 15.05], [-7.073, 0.918, 15.02], [-10.183, -1.517, 15.541], [-10.185, 3.705, 15.536], [-4.812, -1.607, 15.527], [-4.822, 3.627, 15.523], [-0.602, 13.913, 17.684], [-2.424, 11.362, 17.723], [-4.177, 8.623, 17.694], [-9.251, 11.393, 17.589], [-5.94, 6.136, 17.88], [-7.492, 13.867, 17.774], [-4.166, 14.005, 17.687], [-5.714, 11.329, 17.765], [-7.481, 8.841, 17.773], [-2.306, 16.531, 17.7], [-9.08, 6.205, 17.642], [-10.8, 3.683, 17.68], [-2.514, 16.383, 20.737], [-4.214, 13.824, 20.88], [-5.856, 11.229, 20.725], [-0.812, 8.624, 20.872], [-7.588, 8.659, 20.726], [-9.297, 6.04, 20.611], [-10.711, 8.904, 20.882], [-2.24, 11.52, 20.752], [-3.905, 8.916, 20.864], [-9.056, 11.484, 20.571], [-5.624, 6.339, 20.79], [-7.338, 14.074, 20.724], [-0.881, 13.623, 23.772], [-2.579, 11.031, 23.772], [-4.276, 8.439, 23.772], [-9.369, 11.031, 23.772], [-5.974, 5.847, 23.772], [-7.671, 13.623, 23.772], [-3.852, 14.27, 23.772], [-5.549, 11.679, 23.772], [-7.247, 9.087, 23.772], [-2.155, 16.862, 23.772], [-8.944, 6.495, 23.772], [-10.642, 3.903, 23.772], [-2.579, 16.215, 26.706], [-4.276, 13.623, 26.706], [-5.974, 11.031, 26.706], [-0.882, 8.439, 26.706], [-7.671, 8.439, 26.706], [-9.369, 5.847, 26.706], [-10.642, 9.087, 26.706], [-2.155, 11.679, 26.706], [-3.852, 9.087, 26.706], [-8.944, 11.679, 26.706], [-5.55, 6.495, 26.706], [-7.247, 14.271, 26.706]]}, "structure_relaxed_by_DFT": {"cell_angstrom": [[0.0, 10.368, 0.0], [-10.185, -5.184, 0.0], [0.0, 0.0, 32.206]], "elements": ["O", "O", "O", "O", "O", "O", "O", "O", "Hf", "Hf", "Hf", "Hf", "Hf", "Hf", "Hf", "Hf", "O", "O", "O", "O", "O", "O", "O", "O", "O", "O", "O", "O", "O", "O", "O", "O", "Hf", "Hf", "Hf", "Hf", "Hf", "Hf", "Hf", "Hf", "O", "O", "O", "O", "O", "O", "O", "O", "O", "O", "O", "O", "O", "O", "O", "O", "Hf", "Hf", "Hf", "Hf", "Hf", "Hf", "Hf", "Hf", "O", "O", "O", "O", "O", "O", "O", "O", "O", "O", "O", "O", "O", "O", "O", "O", "Hf", "Hf", "Hf", "Hf", "Hf", "Hf", "Hf", "Hf", "O", "O", "O", "O", "O", "O", "O", "O", "Sn", "Sn", "Sn", "Sn", "Sn", "Sn", "Sn", "Sn", "Sn", "Sn", "Sn", "Sn", "Sn", "Sn", "Sn", "Sn", "Sn", "Sn", "Sn", "Sn", "Sn", "Sn", "Sn", "Sn", "Sn", "Sn", "Sn", "Sn", "Sn", "Sn", "Sn", "Sn", "Sn", "Sn", "Sn", "Sn", "Sn", "Sn", "Sn", "Sn", "Sn", "Sn", "Sn", "Sn", "Sn", "Sn", "Sn", "Sn"], "positions_angstrom": [[-3.605, 1.514, 5.5], [-3.605, 6.698, 5.5], [-8.697, -3.67, 5.5], [-8.697, 1.514, 5.5], [-1.298, 4.166, 5.854], [-1.298, 9.35, 5.854], [-6.39, -1.018, 5.854], [-6.39, 4.166, 5.854], [-4.824, 0.239, 6.414], [-4.824, 5.422, 6.414], [-9.917, -4.945, 6.414], [-9.917, 0.239, 6.414], [-2.47, 2.762, 6.657], [-2.47, 7.946, 6.657], [-7.562, -2.421, 6.657], [-7.562, 2.762, 6.657], [-0.964, 1.546, 7.155], [-0.964, 6.73, 7.155], [-6.056, 6.73, 7.155], [-6.056, 1.546, 7.155], [-4.054, 3.871, 7.583], [-4.054, -1.313, 7.583], [-9.146, -1.313, 7.583], [-9.146, 3.871, 7.583], [-3.684, 1.202, 8.057], [-3.684, 6.386, 8.057], [-8.776, -3.982, 8.057], [-8.776, 1.202, 8.057], [-1.736, 3.508, 8.587], [-1.736, 8.692, 8.587], [-6.828, -1.676, 8.587], [-6.828, 3.508, 8.587], [-0.063, 2.372, 8.974], [-0.063, 7.555, 8.974], [-5.155, 7.555, 8.974], [-5.155, 2.372, 8.974], [-2.92, 4.947, 9.362], [-2.92, -0.236, 9.362], [-8.012, -0.236, 9.362], [-8.012, 4.947, 9.362], [-1.264, 0.927, 9.732], [-1.264, 6.111, 9.732], [-6.357, 6.111, 9.732], [-6.357, 0.927, 9.732], [-4.505, 3.844, 10.377], [-4.505, -1.34, 10.377], [-9.597, -1.34, 10.377], [-9.597, 3.844, 10.377], [-4.029, 1.324, 10.667], [-4.029, 6.513, 10.661], [-9.132, -3.858, 10.687], [-9.125, 1.328, 10.681], [-2.159, 4.247, 11.225], [-2.154, -0.939, 11.215], [-7.273, -0.896, 11.257], [-7.267, 4.283, 11.251], [-0.497, 0.205, 11.62], [-0.504, 5.41, 11.624], [-5.593, 5.422, 11.613], [-5.6, 0.243, 11.62], [-3.373, 2.817, 12.001], [-3.375, 8.014, 12.01], [-8.465, -2.356, 12.02], [-8.443, 2.819, 12.024], [-1.693, 1.656, 12.371], [-1.707, 6.854, 12.37], [-6.754, 6.912, 12.318], [-6.722, 1.744, 12.34], [-4.862, 3.968, 12.932], [-4.884, -1.201, 12.945], [-9.983, -1.236, 12.945], [-9.956, 3.94, 12.934], [-4.434, 1.304, 13.378], [-4.443, 6.488, 13.336], [-9.538, -3.911, 13.423], [-9.565, 1.28, 13.377], [-2.486, 3.625, 13.82], [-2.485, 8.84, 13.816], [-7.658, -1.644, 13.892], [-7.622, 3.543, 13.9], [-0.969, 2.372, 14.254], [-0.945, 7.619, 14.251], [-6.052, -2.782, 14.242], [-6.03, 2.375, 14.306], [-3.687, 4.983, 14.537], [-3.738, -0.216, 14.611], [-8.833, -0.213, 14.626], [-8.758, 4.974, 14.652], [-2.131, 0.998, 15.128], [-2.125, 6.209, 15.09], [-7.04, 6.061, 14.974], [-7.175, 0.886, 14.896], [-10.182, -1.562, 15.512], [-10.201, 3.74, 15.487], [-4.796, -1.744, 15.463], [-4.886, 3.684, 15.486], [-0.361, 13.861, 17.74], [-2.308, 11.587, 17.684], [-3.953, 8.479, 17.722], [-9.386, 11.542, 17.404], [-5.966, 6.272, 17.899], [-7.431, 13.762, 17.793], [-4.336, 14.088, 17.696], [-5.343, 11.207, 17.341], [-7.453, 8.996, 17.786], [-2.251, 16.32, 17.605], [-8.964, 6.1, 17.551], [-10.927, 3.786, 17.746], [-2.271, 16.383, 20.656], [-4.167, 14.058, 20.775], [-5.544, 11.224, 20.406], [-0.777, 8.844, 20.803], [-7.522, 8.921, 20.704], [-9.051, 6.023, 20.542], [-10.678, 8.664, 20.812], [-2.405, 11.501, 20.715], [-3.895, 8.636, 20.767], [-9.274, 11.472, 20.44], [-5.876, 6.302, 20.793], [-7.314, 13.777, 20.715], [-0.863, 13.613, 23.733], [-2.561, 11.021, 23.733], [-4.258, 8.43, 23.733], [-9.35, 11.021, 23.733], [-5.956, 5.838, 23.733], [-7.653, 13.613, 23.733], [-3.834, 14.261, 23.733], [-5.531, 11.669, 23.733], [-7.229, 9.078, 23.733], [-2.136, 16.853, 23.733], [-8.926, 6.486, 23.733], [-10.624, 3.894, 23.733], [-2.561, 16.205, 26.667], [-4.258, 13.613, 26.667], [-5.956, 11.021, 26.667], [-0.863, 8.43, 26.667], [-7.653, 8.43, 26.667], [-9.35, 5.838, 26.667], [-10.624, 9.078, 26.667], [-2.136, 11.669, 26.667], [-3.834, 9.078, 26.667], [-8.926, 11.669, 26.667], [-5.531, 6.486, 26.667], [-7.229, 14.261, 26.667]]}, "run_times": ["search of a film's placings with PET-MAD (144 atoms): 132 s on 16 vCPUs (AMD EPYC).", "r²SCAN+rVV10 relaxation of a slab, 5 runs (48 to 144 atoms): 53 to 1,158 s each on 16 vCPUs (AMD EPYC, Intel Xeon).", "r²SCAN+rVV10 levels of a slab (144 atoms): 175 s on 16 vCPUs (AMD EPYC)."]}